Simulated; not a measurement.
{"formula": "ErRhSn", "space_group": "P-62m", "property": "electric field gradients and quadrupole couplings", "method": {"name": "r²SCAN", "program": "our DFT code", "known_error": "In our tests on 74 crystals, 83 quadrupole couplings of various elements lay typically 10% from the measured ones, and within 25% four times in five, though small ones can be far off."}, "notes": ["The gradients are for atoms at rest. Vzz is the tensor's principal value of largest size. A site's number counts its element's sites in the structure's order.", "Spin–orbit coupling is left out, which can move the gradients at and beside Sn. In our tests it moved some heavy elements' by next to nothing, and Bi's in Bi₂Se₃ by over half.", "In our tests on five metals of lanthanides with 4f in the core, each relaxed in both codes, our DFT code's and VASP's gradients at atoms other than the lanthanide and Pt differed by up to a quarter, and small ones and their asymmetries by more.", "The remaining notes are on the crystal's structure and ground state.", "Er is calculated as trivalent, with its 4f electrons held in the core, so their moment and levels are left out. Its PAW file is pslibrary's, regenerated with an added f projector that was set by agreement with VASP.", "The ground state's values with spin–orbit coupling are our DFT code's without it, plus the changes that VASP finds in r²SCAN, since our DFT code can't add it with our PAW files that hold 4f electrons in the core."], "caution": "Some of these results are doubtful; see the notes after them.", "structure": {"cell": {"a": 7.556, "c": 3.713}, "sites": [["Er", "3f", 0.4034, 0, 0], ["Rh", "1a", 0, 0, 0], ["Rh", "2d", "1/3", "2/3", 0.5], ["Sn", "3g", 0.7347, 0, 0.5]], "relaxed_in": "r²SCAN", "starting_structure": "a measured one from the Crystallography Open Database"}, "values": {"sites": {"Er": {"Vzz_1e21_V_per_m2": null}, "Rh1": {"Vzz_1e21_V_per_m2": 8.31, "asymmetry": 0.0, "Vzz_axis": "along c"}, "Rh2": {"Vzz_1e21_V_per_m2": 17.1, "asymmetry": 0.0, "Vzz_axis": "along c"}, "Sn": {"Vzz_1e21_V_per_m2": -9.04, "asymmetry": 0.79}}}, "ground_state": {"method": "r²SCAN", "program": "our DFT code", "energy_above_hull_meV_per_atom": 0, "magnetic_order_without_4f_moments": "none"}, "notes_on_the_results": {"notes": ["In 10²¹ V/m², Vzz comes out as +6.16 (asymmetry 0.73) at Er. That isn't given as a value, since the 4f electrons are frozen as a round shell, which leaves out their own gradient.", "By Löwdin's projections, Rh1's d orbitals hold 8.48 electrons, and dxy + dx²−y² − (dxz + dyz)/2 − dz² is +0.08, with z along the axis of Vzz; Rh2's d orbitals hold 8.48 electrons, and dxy + dx²−y² − (dxz + dyz)/2 − dz² is −0.03, with z along the axis of Vzz. These counts move charge from anions to cations, so they compare only between sites with like neighbours, and to about 0.03 electron. A positive imbalance makes Vzz more positive, but uneven p orbitals, which aren't counted, often outweigh it.", "At Sn, a coarser mesh of k-points may change the gradient by up to a quarter, or by 0.04 × 10²¹ V/m² where it is small.", "The remaining notes are on the crystal's structure and ground state.", "Learned potentials relaxed some other structures of this formula and put them higher, and DFT didn't calculate them, so one may still be lower."]}, "run_times": {"this_property": ["Our DFT code, r²SCAN single point with electric field gradients (9 atoms, 2,662 k-points): 22 s on 16 vCPUs (AMD EPYC).", "Our DFT code, r²SCAN single point with electric field gradients (9 atoms, 1,377 k-points): 42 s on 4 vCPUs (AMD EPYC).", "Our DFT code, r²SCAN single point (9 atoms, 637 k-points): 34 s on 4 vCPUs (AMD EPYC).", "Together these used 11 vCPU-minutes."]}}